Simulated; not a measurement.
{"formula": "AgSO4·H2O", "space_group": "P-1", "property": "infrared spectrum", "method": {"name": "r²SCAN, from the harmonic vibrations at Γ and the Born charges, with those charges from Berry phases, and with the electronic permittivity in HSE06", "program": "dft", "known_error": "In our tests of r²SCAN on 200 measured infrared and Raman lines of 41 crystals, half of the frequencies were within 1.6% and nine in ten within 7%, soft ones worst, but no intensity was compared with a measurement; none of those tests was on a magnet."}, "notes": ["In our tests HSE06's electronic permittivity was 5% below the measured one in MnO, and 7 to 25% below PBEsol+U's in four oxides.", "By symmetry, the optical modes are 24Ag, seen in Raman spectra alone; and 27Au, seen in infrared spectra alone.", "Only a few kinds of bond are examined in naming a mode's motion, so it may also stretch others.", "The lines are at their harmonic, transverse frequencies. Stability away from Γ wasn't calculated. Intensities are areas, averaged over directions and for a mole of the formula as it's written. A relative one has the largest as 100, and is null where symmetry forbids the line. Only the main shares of the kinetic energy are given.", "Harmonic stretches of bonds to H lie several per cent above the real ones.", "The remaining notes are on the crystal's structure and ground state.", "r²SCAN can choose the wrong magnetic order, or give one to a crystal that really has none."], "caution": "Some of these results are doubtful; see the notes after them.", "structure": {"cell": {"a": 5.141, "b": 5.402, "c": 7.912, "alpha": 106.43, "beta": 105.08, "gamma": 92.77}, "sites": [["Ag", "1a", 0, 0, 0], ["Ag", "1f", 0.5, 0, 0.5], ["H", "2i", 0.0048, 0.2592, 0.6795], ["H", "2i", 0.2035, 0.6201, 0.2207], ["S", "2i", 0.3826, 0.6801, 0.7664], ["O", "2i", 0.1455, 0.7886, 0.275], ["O", "2i", 0.2695, 0.4261, 0.631], ["O", "2i", 0.2762, 0.7226, 0.9282], ["O", "2i", 0.3149, 0.3171, 0.1724], ["O", "2i", 0.3177, 0.8994, 0.6904]], "relaxed_in": "r²SCAN", "starting_structure": "a calculated one from the Open Quantum Materials Database"}, "values": {"infrared_active_lines": 27, "strongest_line_cm-1": 3326, "its_intensity_km_per_mol": 2388, "total_intensity_km_per_mol": 10358, "highest_polar_longitudinal_frequency_cm-1": 3406, "lines": [{"frequency_cm-1": 75, "symmetry": "Au", "relative_intensity": 0, "raman_active": false, "kinetic_energy": "Ag 75%, O 23%"}, {"frequency_cm-1": 80, "symmetry": "Ag", "relative_intensity": null, "raman_active": true, "kinetic_energy": "O 82%, S 17%"}, {"frequency_cm-1": 82, "symmetry": "Au", "relative_intensity": 0, "raman_active": false, "kinetic_energy": "Ag 66%, O 30%"}, {"frequency_cm-1": 92, "symmetry": "Ag", "relative_intensity": null, "raman_active": true, "kinetic_energy": "O 90%", "motion": "turns SO₄ groups"}, {"frequency_cm-1": 102, "symmetry": "Au", "relative_intensity": 1, "raman_active": false, "kinetic_energy": "Ag 74%, O 21%"}, {"frequency_cm-1": 106, "symmetry": "Ag", "relative_intensity": null, "raman_active": true, "kinetic_energy": "O 77%, S 23%", "motion": "shifts SO₄ groups"}, {"frequency_cm-1": 117, "symmetry": "Au", "relative_intensity": 1, "raman_active": false, "kinetic_energy": "O 55%, Ag 40%"}, {"frequency_cm-1": 133, "symmetry": "Au", "relative_intensity": 0, "raman_active": false, "kinetic_energy": "O 77%, Ag 17%", "motion": "turns SO₄ groups"}, {"frequency_cm-1": 137, "symmetry": "Ag", "relative_intensity": null, "raman_active": true, "kinetic_energy": "O 74%, S 24%", "motion": "shifts SO₄ groups"}, {"frequency_cm-1": 138, "symmetry": "Au", "relative_intensity": 0, "raman_active": false, "kinetic_energy": "O 60%, Ag 35%"}, {"frequency_cm-1": 180, "symmetry": "Ag", "relative_intensity": null, "raman_active": true, "kinetic_energy": "O 93%"}, {"frequency_cm-1": 203, "symmetry": "Au", "relative_intensity": 5, "raman_active": false, "kinetic_energy": "Ag 50%, O 41%"}, {"frequency_cm-1": 221, "symmetry": "Au", "relative_intensity": 1, "raman_active": false, "kinetic_energy": "O 76%", "motion": "shifts H₂O groups"}, {"frequency_cm-1": 227, "symmetry": "Ag", "relative_intensity": null, "raman_active": true, "kinetic_energy": "O 88%", "motion": "shifts H₂O groups"}, {"frequency_cm-1": 243, "symmetry": "Ag", "relative_intensity": null, "raman_active": true, "kinetic_energy": "O 93%", "motion": "turns SO₄ groups"}, {"frequency_cm-1": 251, "symmetry": "Ag", "relative_intensity": null, "raman_active": true, "kinetic_energy": "O 84%"}, {"frequency_cm-1": 259, "symmetry": "Au", "relative_intensity": 6, "raman_active": false, "kinetic_energy": "O 79%", "motion": "shifts H₂O groups"}, {"frequency_cm-1": 269, "symmetry": "Au", "relative_intensity": 4, "raman_active": false, "kinetic_energy": "O 63%, Ag 21%"}, {"frequency_cm-1": 308, "symmetry": "Au", "relative_intensity": 1, "raman_active": false, "kinetic_energy": "O 66%, Ag 27%", "motion": "stretches Ag–O"}, {"frequency_cm-1": 347, "symmetry": "Ag", "relative_intensity": null, "raman_active": true, "kinetic_energy": "O 90%", "motion": "shifts H₂O groups"}, {"frequency_cm-1": 392, "symmetry": "Au", "relative_intensity": 0, "raman_active": false, "kinetic_energy": "O 84%", "motion": "stretches Ag–O"}, {"frequency_cm-1": 395, "symmetry": "Ag", "relative_intensity": null, "raman_active": true, "kinetic_energy": "O 100%", "motion": "bends SO₄ groups"}, {"frequency_cm-1": 410, "symmetry": "Au", "relative_intensity": 0, "raman_active": false, "kinetic_energy": "O 89%", "motion": "bends SO₄ groups"}, {"frequency_cm-1": 485, "symmetry": "Ag", "relative_intensity": null, "raman_active": true, "kinetic_energy": "O 88%", "motion": "bends SO₄ groups"}, {"frequency_cm-1": 504, "symmetry": "Au", "relative_intensity": 2, "raman_active": false, "kinetic_energy": "O 71%, H 20%", "motion": "bends SO₄ groups"}, {"frequency_cm-1": 530, "symmetry": "Au", "relative_intensity": 2, "raman_active": false, "kinetic_energy": "H 72%, O 26%", "motion": "turns H₂O groups"}, {"frequency_cm-1": 531, "symmetry": "Ag", "relative_intensity": null, "raman_active": true, "kinetic_energy": "H 78%, O 18%", "motion": "turns H₂O groups"}, {"frequency_cm-1": 574, "symmetry": "Au", "relative_intensity": 2, "raman_active": false, "kinetic_energy": "O 80%, S 19%", "motion": "bends SO₄ groups"}, {"frequency_cm-1": 577, "symmetry": "Ag", "relative_intensity": null, "raman_active": true, "kinetic_energy": "O 76%, S 21%", "motion": "bends SO₄ groups"}, {"frequency_cm-1": 594, "symmetry": "Ag", "relative_intensity": null, "raman_active": true, "kinetic_energy": "O 71%, S 21%", "motion": "bends SO₄ groups"}, {"frequency_cm-1": 597, "symmetry": "Au", "relative_intensity": 7, "raman_active": false, "kinetic_energy": "O 71%, S 25%", "motion": "bends SO₄ groups"}, {"frequency_cm-1": 619, "symmetry": "Ag", "relative_intensity": null, "raman_active": true, "kinetic_energy": "O 75%, S 23%", "motion": "bends SO₄ groups"}, {"frequency_cm-1": 628, "symmetry": "Au", "relative_intensity": 10, "raman_active": false, "kinetic_energy": "O 72%, S 24%", "motion": "bends SO₄ groups"}, {"frequency_cm-1": 858, "symmetry": "Au", "relative_intensity": 11, "raman_active": false, "kinetic_energy": "H 89%", "motion": "turns H₂O groups"}, {"frequency_cm-1": 863, "symmetry": "Ag", "relative_intensity": null, "raman_active": true, "kinetic_energy": "H 93%", "motion": "turns H₂O groups"}, {"frequency_cm-1": 882, "symmetry": "Au", "relative_intensity": 8, "raman_active": false, "kinetic_energy": "H 91%", "motion": "turns H₂O groups"}, {"frequency_cm-1": 896, "symmetry": "Ag", "relative_intensity": null, "raman_active": true, "kinetic_energy": "H 89%", "motion": "turns H₂O groups"}, {"frequency_cm-1": 960, "symmetry": "Ag", "relative_intensity": null, "raman_active": true, "kinetic_energy": "O 87%", "motion": "stretches S–O"}, {"frequency_cm-1": 967, "symmetry": "Au", "relative_intensity": 11, "raman_active": false, "kinetic_energy": "O 90%", "motion": "stretches S–O"}, {"frequency_cm-1": 1003, "symmetry": "Ag", "relative_intensity": null, "raman_active": true, "kinetic_energy": "O 67%, S 31%", "motion": "stretches S–O antisymmetrically"}, {"frequency_cm-1": 1004, "symmetry": "Au", "relative_intensity": 43, "raman_active": false, "kinetic_energy": "O 65%, S 33%", "motion": "stretches S–O antisymmetrically"}, {"frequency_cm-1": 1020, "symmetry": "Au", "relative_intensity": 91, "raman_active": false, "kinetic_energy": "O 59%, S 41%", "motion": "stretches S–O antisymmetrically"}, {"frequency_cm-1": 1061, "symmetry": "Ag", "relative_intensity": null, "raman_active": true, "kinetic_energy": "O 57%, S 42%", "motion": "stretches S–O antisymmetrically"}, {"frequency_cm-1": 1144, "symmetry": "Au", "relative_intensity": 33, "raman_active": false, "kinetic_energy": "O 57%, S 42%", "motion": "stretches S–O antisymmetrically"}, {"frequency_cm-1": 1160, "symmetry": "Ag", "relative_intensity": null, "raman_active": true, "kinetic_energy": "O 56%, S 43%", "motion": "stretches S–O antisymmetrically"}, {"frequency_cm-1": 1646, "symmetry": "Au", "relative_intensity": 12, "raman_active": false, "kinetic_energy": "H 93%", "motion": "bends H₂O groups"}, {"frequency_cm-1": 1651, "symmetry": "Ag", "relative_intensity": null, "raman_active": true, "kinetic_energy": "H 93%", "motion": "bends H₂O groups"}, {"frequency_cm-1": 3326, "symmetry": "Au", "relative_intensity": 100, "raman_active": false, "kinetic_energy": "H 95%", "motion": "stretches O–H"}, {"frequency_cm-1": 3334, "symmetry": "Ag", "relative_intensity": null, "raman_active": true, "kinetic_energy": "H 95%", "motion": "stretches O–H"}, {"frequency_cm-1": 3364, "symmetry": "Au", "relative_intensity": 81, "raman_active": false, "kinetic_energy": "H 93%", "motion": "stretches O–H"}, {"frequency_cm-1": 3367, "symmetry": "Ag", "relative_intensity": null, "raman_active": true, "kinetic_energy": "H 93%", "motion": "stretches O–H"}]}, "ground_state": {"method": "r²SCAN", "program": "dft", "energy_above_hull_meV_per_atom": 0, "magnetic_order": "antiferromagnetic"}, "notes_on_the_results": {"notes": ["The second strongest line, at 1020 cm⁻¹, is 91% as strong as the strongest, so a small error could make them change places.", "The Born charges, as means over directions and each element's atoms, are 2.25 for Ag, 0.67 for H, 4.34 for S and −1.59 for O. A line's dipole needn't follow from the mean Born charges, since their principal values run from 1.38 to 3.27 for Ag, from 0.14 to 1.52 for H, from 3.09 to 5.58 for S and from −3.72 to −0.63 for O.", "The remaining notes are on the crystal's structure and ground state.", "Without a U, the gap in r²SCAN of a compound with moments on an open d shell can be several times too narrow."]}, "run_times": {"this_property": ["r²SCAN finite-difference Γ-point phonons with their ground state (36 atoms, 72 k-points, spin-polarised): 58 min on 16 vCPUs (Intel Xeon).", "r²SCAN single point with Berry-phase polarisation, 55 runs (36 atoms, 140 k-points, spin-polarised): 39 s to 2.5 min each on 16 vCPUs, summing to 93 min.", "HSE06 single point (36 atoms, 24 k-points, spin-polarised): 68 s on 16 vCPUs (Intel Xeon).", "HSE06 DFPT permittivity and Born charges with their ground state (36 atoms, 24 k-points, further k-points of its own for the field's response, spin-polarised): 12 min on 32 vCPUs (Intel Xeon).", "Together these used 47 vCPU-hours."]}}